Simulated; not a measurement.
{"formula": "HgPbP14", "space_group": "Pnma", "property": "point defect", "of": {"defect": "C on P's site", "site": ["P", "4c", 0.0887, 0.25, 0.3936]}, "method": {"name": "HSE06 supercell at one k-point, with the atoms held where r²SCAN left them after a search in PBEsol, and corrected for its size", "program": "VASP 6.6.1, with our DFT code for the band gap and the permittivities, and pydefect 0.10.1 for the correction"}, "notes": ["Charges from +1 to −1 were calculated, in a supercell of 64 atoms whose images lie 9.9 Å apart. There, at one mean-value k-point, away from Γ, VASP relaxed ten defect structures with PBEsol, and then, with r²SCAN, the best at each charge that the defect held. A relaxation stops, often at its first step in the second functional, once it is predicted to gain under 4 meV more in the first or 8 meV in the second, and that gain is counted. One that runs out of steps may have up to 50 meV left. The size correction (after Kumagai and Oba) uses a static permittivity of 11.0 to 18.9 by axis. Of three sites it is on the one that is lowest at a charge of −1, by 0.25 and 0.33 eV in PBEsol. Its other charges were started only there, and on another site its levels may differ. Of the nine sites that P has, only three were calculated.", "Only the nearest neighbours are listed, so longer bonds may be left out."], "caution": "The crystal's structure or ground state is in some doubt; see the notes after the results.", "values": {"host_band_gap_eV": 2.04, "stable_charges": [0, -1], "transition_levels": [{"charges": "0/-1", "above_valence_band_eV": 0.64, "below_conduction_band_eV": 1.4}]}, "structure": {"cell": {"a": 13.229, "b": 9.874, "c": 11.041}, "sites": [["Hg", "4c", 0.1851, 0.25, -0.0004], ["Pb", "4c", 0.3256, 0.25, 0.5917], ["P", "4c", 0.0279, 0.25, 0.8395], ["P", "4c", 0.0887, 0.25, 0.3936], ["P", "4c", 0.3276, 0.25, 0.8464], ["P", "4c", 0.4502, 0.25, 0.2233], ["P", "8d", 0.0249, 0.5766, 0.8472], ["P", "8d", 0.0799, 0.5784, 0.4107], ["P", "8d", 0.0598, 0.0831, 0.7128], ["P", "8d", 0.1387, 0.0484, 0.1357], ["P", "8d", 0.1788, 0.0771, 0.326]], "relaxed_in": "r²SCAN", "starting_structure": "a measured one from the Crystallography Open Database"}, "ground_state": {"method": "r²SCAN", "program": "our DFT code", "energy_above_hull_meV_per_atom": 0, "magnetic_order": "none"}, "notes_on_the_results": {"notes": ["VASP then ran HSE06 on three of the defect's structures and on the perfect cell, with the atoms held. Those are the states that were stable in r²SCAN or might become so, and the hybrid hasn't tested any other charge. The valence-band top is the perfect cell's highest level, moved by r²SCAN's step from its k-point to the true top, and the gap of 2.0 eV is HSE06's by our DFT code. These values leave out spin–orbit coupling, which narrows the ground state's gap by 0.03 eV.", "As the Fermi level rises through the gap, the defect's charge goes from 0 to −1. (0/−1) lies 0.64 eV above the valence-band top and 1.40 eV below the conduction-band bottom. No positive state was found to be stable in the gap (though the crossing (+1/0) lies only 0.07 eV inside the valence band).", "Counting from the valence-band top, the study from r²SCAN's energies, in the same gap, has (+1/0) at 0.10 eV; (0/−1) at 0.67 eV. Not all of that study's levels are settled.", "At a charge of −1, it has 3 P at 1.78 Å, where P had 3 P at 2.21 to 2.24 Å, and lies 0.5 Å off the site. At a charge of 0, with one unpaired electron and 50% of the atoms' spin on one C, it has 3 P at 1.81 Å, where P had 3 P at 2.21 to 2.24 Å, and lies 0.6 Å off the site.", "The remaining notes are on the crystal's structure and ground state.", "The crystal's relaxation moved far from the starting structure.", "Its volume ends 6% larger than in the measured structure from which it began, which is beyond the usual error.", "Spin–orbit coupling narrows the gap in r²SCAN little, if at all. In our tests on such compounds of Pb, Bi or Po, that gap was typically 20 to 30% narrower than HSE06's, which may itself be too wide."], "on_the_method": {"known_error": "Only two deep acceptors' levels were checked, which were 0.06 and 0.13 eV deeper than measured."}}, "run_times": {"this_property": ["Our DFT code, r²SCAN single point (64 atoms, 8 k-points): 16 s on 16 vCPUs (AMD EPYC).", "Our DFT code, HSE06 single point with band energies (64 atoms, 4 k-points, bands at 2 k-points): 8.0 min on 32 vCPUs (AMD EPYC).", "Our DFT code, r²SCAN single point with band energies (64 atoms, 3×3×3 k-mesh, bands at 4 k-points): 22 s on 16 vCPUs (AMD EPYC).", "Our DFT code, r²SCAN DFPT Γ-point phonons, permittivity and Born charges with their ground state (64 atoms, 18 k-points, further k-points of its own for the field's response): 14 min on 16 vCPUs (AMD EPYC).", "pydefect, finite-size charge corrections, 11 runs: 2 to 4 s each on 4 vCPUs (AMD EPYC), summing to 28 s.", "Its runs, timed or not, include those on the perfect crystal, and the semilocal search for the defect's structures."]}}